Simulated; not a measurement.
{"series": "V through openings in monolayer 1H-MoS₂", "what_changes": "the opening", "about": "These values are gathered from the members' own records, and the series may have further members that aren't given here. A pair of members is compared in the methods that have both. The methods disagree on it if two put it in opposite orders, each by more than any stated margin, and it's otherwise too close to tell if one is within that margin. Signs are counted likewise. A percentage is null where the mean size is within the margin. Agreement between methods doesn't show that they're right.", "quantities": [{"quantity": "the barrier for one neutral atom to pass through, from where it lands on the upper face (0 where it falls into the opening; a low one can hide a deep trap, as it leaves out the energy to get away), in eV", "methods_and_checks": ["Plane-wave PAW DFT in our DFT code, on a neutral, free-standing sheet. r²SCAN+rVV10 (in TaS₂ and NbS₂, rev-vdW-DF2) relaxed the minima and paths, which the learned potential PET-MAD-S 1.6 proposed, and the other functionals are single points at its structures. The barriers are unchecked, as we found no measured one for a metal's passage through a known opening. Against related measurements, mostly on supported sheets or bulk crystals, r²SCAN+rVV10 missed two of our marks. Taking a top under the free atom's energy plus 0.3 eV as passable, it gave 4 of 5 reported outcomes (3 of them inferred with DFT's help), but not the only one that was blocked, Au at bilayer silica. For K on graphene it gave a binding 46% (0.46 eV) stronger, and a height just over 7% lower, than those on graphite, against marks of 25% and 7%. It met our marks on 6 bond lengths in graphene's holes (1.2% off on average; 4 are EXAFS fits of N-doped carbon powders) and on adatoms' sites and magnetism (5 of 6 right, but not Co's site). The search can miss a lower path or minimum. A second one, with other random starts and twice the effort, moved 5 of 58 random cases' barriers by over 0.1 eV: one down by 0.4 eV (53%), and four up by 8 to 14%. Another learned potential led DFT to a barrier over 0.1 eV lower in 2 of 27 (by 4 to 5%), and to such a deeper minimum in 1 of 28 (by 7% of its binding). Cells about twice as large moved 10 barriers by 0.05 eV on average (1.5% of their mean, but 45% of the smallest), and their binding energies by up to 7%, though the cases that depend most on the k-mesh weren't among them. In 4 cases VASP, on the same structures, differed by up to 0.02 eV in the barrier (at most 8%) and up to 0.13 eV in the binding energy (29% of that one)."], "members": [{"member": "Nb in place of one Mo", "note": "In r²SCAN+rVV10 the cell's moment is 4 μB at the upper landing and 0 at the top, so the barrier assumes that the spin changes freely on the way.", "r²SCAN+rVV10": 3.79, "HSE06+rVV10": 4.17, "rev-vdW-DF2": 3.08, "RPBE": 3.52}, {"member": "O in place of both S atoms of one column", "note": "A trap lies on the path, out of which the atom has to climb about 3.2 eV in r²SCAN+rVV10, more than the barrier from above. In r²SCAN+rVV10 the cell's moment is 3 μB at the upper landing and 1 at the top, so the barrier assumes that the spin changes freely on the way.", "r²SCAN+rVV10": 2.83, "HSE06+rVV10": 3.03, "rev-vdW-DF2": 2.39, "RPBE": 2.73}, {"member": "O in place of one S of the upper face", "note": "In r²SCAN+rVV10 the cell's moment is 3 μB at the upper landing and 1 at the top, so the barrier assumes that the spin changes freely on the way.", "r²SCAN+rVV10": 2.48, "HSE06+rVV10": 2.67, "rev-vdW-DF2": 2.17, "RPBE": 2.45}, {"member": "Re in place of one Mo", "note": "A trap lies on the path, out of which the atom has to climb about 2.0 eV in r²SCAN+rVV10, more than the barrier from above. In r²SCAN+rVV10 the cell's moment is 4 μB at the upper landing and 0 at the top, so the barrier assumes that the spin changes freely on the way.", "r²SCAN+rVV10": 1.18, "HSE06+rVV10": 1.09, "rev-vdW-DF2": 0.8, "RPBE": 1.22}, {"member": "a 21.8° tilt boundary of pentagons and heptagons, with Mo–Mo bonds", "note": "In r²SCAN+rVV10 the opening holds the atom 2.6 eV more tightly than the perfect sheet does, so getting away costs more than passing.", "r²SCAN+rVV10": 0.67, "HSE06+rVV10": 0.84, "rev-vdW-DF2": 0.38, "RPBE": 0.57}, {"member": "a 21.8° tilt boundary of pentagons and heptagons, with S–S bonds", "note": "A trap lies on the path, out of which the atom has to climb about 2.1 eV in r²SCAN+rVV10, more than the barrier from above. A negative barrier means that those single points put the top's structure under the landing's, so that they show no barrier at that structure. In r²SCAN+rVV10 the opening holds the atom 4.4 eV more tightly than the perfect sheet does, so getting away costs more than passing.", "r²SCAN+rVV10": 0.08, "HSE06+rVV10": 0.07, "rev-vdW-DF2": -0.05, "RPBE": 0.01}, {"member": "no defect", "note": "In r²SCAN+rVV10 the cell's moment is 5 μB at the upper landing and 1 at the top, so the barrier assumes that the spin changes freely on the way.", "r²SCAN+rVV10": 2.54, "HSE06+rVV10": 2.48, "rev-vdW-DF2": 2.14, "RPBE": 2.48}, {"member": "one Mo vacancy", "note": "A trap lies on the path, out of which the atom has to climb about 5.9 eV in r²SCAN+rVV10, more than the barrier from above. A negative barrier means that those single points put the top's structure under the landing's, so that they show no barrier at that structure. In r²SCAN+rVV10 the opening holds the atom 9.8 eV more tightly than the perfect sheet does, so getting away costs more than passing.", "r²SCAN+rVV10": 0.02, "HSE06+rVV10": -0.13, "rev-vdW-DF2": -0.02, "RPBE": 0.0}, {"member": "one S vacancy in the upper face", "r²SCAN+rVV10": 3.45, "HSE06+rVV10": 3.72, "rev-vdW-DF2": 3.1, "RPBE": 3.4}, {"member": "two S vacancies, one in each face and as close as they can be", "r²SCAN+rVV10": 2.68, "HSE06+rVV10": 3.02, "rev-vdW-DF2": 2.33, "RPBE": 2.66}, {"member": "two neighbouring S vacancies in the upper face", "note": "On the way from below the atom meets a trap, out of which it has to climb about 1.5 eV in r²SCAN+rVV10, more than the barrier from that side.", "r²SCAN+rVV10": 2.59, "HSE06+rVV10": 2.81, "rev-vdW-DF2": 2.26, "RPBE": 2.61}, {"member": "a vacancy of one Mo and three of its S neighbours (cut from the upper face)", "note": "In r²SCAN+rVV10 the opening holds the atom 4.0 eV more tightly than the perfect sheet does, so getting away costs more than passing. The top is a crossing of two electronic states, and not a smooth saddle. Other functionals would put that crossing elsewhere, so their single points there are probably too low.", "r²SCAN+rVV10": 0.13, "HSE06+rVV10": 0.02, "rev-vdW-DF2": 0.12, "RPBE": 0.11}, {"member": "two neighbouring empty S columns", "note": "A trap lies on the path, out of which the atom has to climb about 1.6 eV in r²SCAN+rVV10, more than the barrier from above. In r²SCAN+rVV10 the cell's moment is 1 μB at the upper landing and 3 at the top, so the barrier assumes that the spin changes freely on the way. In r²SCAN+rVV10 the opening holds the atom 2.2 eV more tightly than the perfect sheet does, so getting away costs more than passing.", "r²SCAN+rVV10": 1.38, "HSE06+rVV10": 1.21, "rev-vdW-DF2": 1.56, "RPBE": 1.63}, {"member": "three empty S columns about one ring", "note": "In r²SCAN+rVV10 the opening holds the atom 2.6 eV more tightly than the perfect sheet does, so getting away costs more than passing.", "r²SCAN+rVV10": 1.57, "HSE06+rVV10": 1.45, "rev-vdW-DF2": 1.56, "RPBE": 1.77}, {"member": "a vacancy of one Mo and all its six S neighbours", "note": "From above the atom relaxes as far as it does from below, so no barrier was found on the way in. What holds it back is the depth of its minimum. Another drop stopped further out, at a height of 2.1 Å and 1.7 eV higher in r²SCAN+rVV10, and the hop in from there wasn't climbed. In r²SCAN+rVV10 the opening holds the atom 3.8 eV more tightly than the perfect sheet does, so getting away costs more than passing. ", "r²SCAN+rVV10": 0.0}], "agreement": {"margin": 0.1, "all methods": {"on_each_member's_sign": {"agree": 11, "disagree": 0, "too_close_to_tell": 3}, "on_each_pair's_order": {"agree": 82, "disagree": 0, "too_close_to_tell": 9}}, "HSE06+rVV10 against r²SCAN+rVV10": {"on_each_member's_sign": {"agree": 11, "disagree": 0, "too_close_to_tell": 3}, "on_each_pair's_order": {"agree": 85, "disagree": 0, "too_close_to_tell": 6}, "mean_difference": 0.0757, "mean_absolute_difference_as_percent_of_the_mean_size": 9.8, "mean_absolute_difference_in_changes_between_members_as_percent_of_their_mean_size": 15.3}, "rev-vdW-DF2 against r²SCAN+rVV10": {"on_each_member's_sign": {"agree": 12, "disagree": 0, "too_close_to_tell": 2}, "on_each_pair's_order": {"agree": 82, "disagree": 0, "too_close_to_tell": 9}, "mean_difference": -0.255, "mean_absolute_difference_as_percent_of_the_mean_size": 15.5, "mean_absolute_difference_in_changes_between_members_as_percent_of_their_mean_size": 17.3}, "RPBE against r²SCAN+rVV10": {"on_each_member's_sign": {"agree": 12, "disagree": 0, "too_close_to_tell": 2}, "on_each_pair's_order": {"agree": 85, "disagree": 0, "too_close_to_tell": 6}, "mean_difference": -0.0164, "mean_absolute_difference_as_percent_of_the_mean_size": 4.9, "mean_absolute_difference_in_changes_between_members_as_percent_of_their_mean_size": 9.0}}}, {"quantity": "the atom's binding energy in the deepest minimum that was found at the opening with the sheet's atoms in their places, from the free atom (positive where it binds), in eV", "methods_and_checks": ["Plane-wave PAW DFT in our DFT code, on a neutral, free-standing sheet. r²SCAN+rVV10 (in TaS₂ and NbS₂, rev-vdW-DF2) relaxed the minima and paths, which the learned potential PET-MAD-S 1.6 proposed, and the other functionals are single points at its structures. The barriers are unchecked, as we found no measured one for a metal's passage through a known opening. Against related measurements, mostly on supported sheets or bulk crystals, r²SCAN+rVV10 missed two of our marks. Taking a top under the free atom's energy plus 0.3 eV as passable, it gave 4 of 5 reported outcomes (3 of them inferred with DFT's help), but not the only one that was blocked, Au at bilayer silica. For K on graphene it gave a binding 46% (0.46 eV) stronger, and a height just over 7% lower, than those on graphite, against marks of 25% and 7%. It met our marks on 6 bond lengths in graphene's holes (1.2% off on average; 4 are EXAFS fits of N-doped carbon powders) and on adatoms' sites and magnetism (5 of 6 right, but not Co's site). The search can miss a lower path or minimum. A second one, with other random starts and twice the effort, moved 5 of 58 random cases' barriers by over 0.1 eV: one down by 0.4 eV (53%), and four up by 8 to 14%. Another learned potential led DFT to a barrier over 0.1 eV lower in 2 of 27 (by 4 to 5%), and to such a deeper minimum in 1 of 28 (by 7% of its binding). Cells about twice as large moved 10 barriers by 0.05 eV on average (1.5% of their mean, but 45% of the smallest), and their binding energies by up to 7%, though the cases that depend most on the k-mesh weren't among them. In 4 cases VASP, on the same structures, differed by up to 0.02 eV in the barrier (at most 8%) and up to 0.13 eV in the binding energy (29% of that one)."], "members": [{"member": "Nb in place of one Mo", "r²SCAN+rVV10": 3.79, "HSE06+rVV10": 3.76, "rev-vdW-DF2": 3.83, "RPBE": 3.26}, {"member": "O in place of both S atoms of one column", "note": "In r²SCAN+rVV10 a minimum with an atom of the sheet out of its place lies 0.43 eV deeper.", "r²SCAN+rVV10": 2.67, "HSE06+rVV10": 2.48, "rev-vdW-DF2": 2.94, "RPBE": 2.19}, {"member": "O in place of one S of the upper face", "r²SCAN+rVV10": 2.66, "HSE06+rVV10": 2.5, "rev-vdW-DF2": 2.91, "RPBE": 2.15}, {"member": "Re in place of one Mo", "note": "In r²SCAN+rVV10 a minimum with an atom of the sheet out of its place lies 0.11 eV deeper.", "r²SCAN+rVV10": 3.31, "HSE06+rVV10": 2.54, "rev-vdW-DF2": 3.9, "RPBE": 3.08}, {"member": "a 21.8° tilt boundary of pentagons and heptagons, with Mo–Mo bonds", "r²SCAN+rVV10": 5.02, "HSE06+rVV10": 4.98, "rev-vdW-DF2": 5.2, "RPBE": 4.41}, {"member": "a 21.8° tilt boundary of pentagons and heptagons, with S–S bonds", "r²SCAN+rVV10": 6.82, "HSE06+rVV10": 6.56, "rev-vdW-DF2": 7.31, "RPBE": 6.21}, {"member": "no defect", "r²SCAN+rVV10": 2.44, "HSE06+rVV10": 2.01, "rev-vdW-DF2": 2.66, "RPBE": 2.02}, {"member": "one Mo vacancy", "r²SCAN+rVV10": 12.26, "HSE06+rVV10": 12.12, "rev-vdW-DF2": 12.44, "RPBE": 11.5}, {"member": "one S vacancy in the upper face", "r²SCAN+rVV10": 4.15, "HSE06+rVV10": 4.08, "rev-vdW-DF2": 4.34, "RPBE": 3.63}, {"member": "two S vacancies, one in each face and as close as they can be", "r²SCAN+rVV10": 3.82, "HSE06+rVV10": 3.75, "rev-vdW-DF2": 4.11, "RPBE": 3.37}, {"member": "two neighbouring S vacancies in the upper face", "r²SCAN+rVV10": 4.26, "HSE06+rVV10": 4.03, "rev-vdW-DF2": 4.61, "RPBE": 3.9}, {"member": "a vacancy of one Mo and three of its S neighbours (cut from the upper face)", "note": "The top is a crossing of two electronic states, and not a smooth saddle. Other functionals would put that crossing elsewhere, so their single points there are probably too low.", "r²SCAN+rVV10": 6.4, "HSE06+rVV10": 5.78, "rev-vdW-DF2": 6.94, "RPBE": 6.25}, {"member": "two neighbouring empty S columns", "note": "In its deepest minimum the guest has taken the site of one S, which it has pushed 1.6 Å away. That minimum still counts, as that atom keeps at least half of its bonds.", "r²SCAN+rVV10": 4.68, "HSE06+rVV10": 4.23, "rev-vdW-DF2": 5.1, "RPBE": 4.36}, {"member": "three empty S columns about one ring", "r²SCAN+rVV10": 5.01, "HSE06+rVV10": 4.34, "rev-vdW-DF2": 5.77, "RPBE": 4.89}, {"member": "a vacancy of one Mo and all its six S neighbours", "note": "In r²SCAN+rVV10 a minimum with an atom of the sheet out of its place lies 0.12 eV deeper. ", "r²SCAN+rVV10": 6.24, "HSE06+rVV10": 5.96, "rev-vdW-DF2": 6.46, "RPBE": 5.86}], "agreement": {"margin": 0.1, "all methods": {"on_each_member's_sign": {"agree": 15, "disagree": 0}, "on_each_pair's_order": {"agree": 95, "disagree": 2, "too_close_to_tell": 8}}, "HSE06+rVV10 against r²SCAN+rVV10": {"on_each_member's_sign": {"agree": 15, "disagree": 0}, "on_each_pair's_order": {"agree": 98, "disagree": 1, "too_close_to_tell": 6}, "mean_difference": -0.294, "mean_absolute_difference_as_percent_of_the_mean_size": 6.0, "mean_absolute_difference_in_changes_between_members_as_percent_of_their_mean_size": 11.0}, "rev-vdW-DF2 against r²SCAN+rVV10": {"on_each_member's_sign": {"agree": 15, "disagree": 0}, "on_each_pair's_order": {"agree": 100, "disagree": 0, "too_close_to_tell": 5}, "mean_difference": 0.333, "mean_absolute_difference_as_percent_of_the_mean_size": 6.8, "mean_absolute_difference_in_changes_between_members_as_percent_of_their_mean_size": 8.7}, "RPBE against r²SCAN+rVV10": {"on_each_member's_sign": {"agree": 15, "disagree": 0}, "on_each_pair's_order": {"agree": 100, "disagree": 0, "too_close_to_tell": 5}, "mean_difference": -0.43, "mean_absolute_difference_as_percent_of_the_mean_size": 8.8, "mean_absolute_difference_in_changes_between_members_as_percent_of_their_mean_size": 8.2}}}]}